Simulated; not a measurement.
{"subject": "Diffusion of one Re adatom on Ni(111)", "series": ["Adatoms on Ni(111), in which the adatom changes", "Re adatoms on metals' close-packed faces, in which the substrate's metal changes"], "substrate": "The cell has Ni₆₄ and one adatom, in 10.05 × 10.05 Å at 60°, and is 22.0 Å high. It was cut from the fcc crystal (a = 3.554 Å in RPBE), with close-packed rows along x, and its lowest 32 atoms are held. In RPBE the slab's moments of over 0.3 μB are all parallel. The clean slab was relaxed in each semilocal method, also from one random shake, which found nothing lower by over 0.02 eV. No other reconstruction was tried, whatever the real face does.", "method": {"RPBE": "Plane-wave PAW in the DFT code, with a cutoff of 420 eV (the middle of a smooth one), 3 × 3 k-points centred on Γ, Gaussian smearing of 0.15 eV extrapolated to zero, and a dipole correction. Spin is collinear, with a free moment. Each site and saddle is converged to 0.03 eV/Å on DFT's own forces, and each saddle's DFT curvature along its path is negative or nearly zero, unless a doubt says otherwise. Forces had an SCF tolerance of 1e-6 eV an atom, which is looser than the default. Each energy had the default, and the program's search for lower electronic states. In a magnetic slab that search keeps the order of the slab's moments.", "r²SCAN+rVV10": "Converged in the same way at its own lattice constant (-2.5%), with a cutoff of 510 eV. Its points began at RPBE's, and it had no search of its own for other sites or paths.", "search": "The learned potential PET-OMat-S v1.0.0, corrected to this case's 11 RPBE points, proposed the structures. From 6 unlike places it found 2 sites and traced 2 paths between sites, and 4 exchanges with one surface atom, of which DFT followed the lowest if it came within about 0.6 eV of the hops. Every energy here is DFT's, but which sites a saddle joins, and the stability of each point in other directions, rest on that corrected potential. An exchange that DFT didn't follow can still end far below the adatom's lowest site.", "left_out": "The energies have no zero-point or thermal part, and no spin–orbit coupling. The cell is neutral, and the surface has no defects but those named."}, "known_errors": ["Against 87 measured barriers on flat faces, mostly of metals, r²SCAN+rVV10's median error is 26% (0.08 eV), more often too high than too low, which misses our mark of 20%. Between cases that share an adatom or a substrate and differ by over 0.1 eV, it has the right order in 169 of 186 pairs, with a mean error of 47% of the mean difference. The measurements have errors too, and those of different laboratories sometimes differ severalfold. On the 67 that all three have, the median errors are 25% in r²SCAN+rVV10, 26% in PBEsol and 19% in RPBE.", "Against 26 measured adsorption energies of metal atoms, nearly all on metals, r²SCAN+rVV10's median error is 26% (0.53 eV; always guessing the measured median gives 15%), and it binds too strongly in 21. That misses our mark of 10%.", "A harder search from other starts, begun on another potential, was made for 24 random cases of this sort. It changed none of 31 barriers by over 0.03 eV, and 2 more had a value in only one of the searches. Rearranged structures are only met by chance, and it met one over 0.1 eV below the usual search's lowest in 1 of those cases. In one its lowest site was 1.6 eV (20%) higher.", "In 15 random cases on flat metals, two more layers with a finer k-mesh and more vacuum changed barriers by a mean of 0.01 eV (2% of their mean size) and at most 0.03 eV, and adsorption energies by a mean of 0.04 eV (1% or less of their mean size) and at most 0.14 eV. In 1 case the larger cell gave no barrier. In one more the two cells' lowest sites were unlike structures, 2.8 eV apart.", "In 11 random cases on flat metals, a wider cell changed barriers by a mean of 0.01 eV (3% of their mean size) and at most 0.07 eV, and adsorption energies by a mean of 0.04 eV (1% of their mean size) and at most 0.11 eV. In one more the two cells' lowest sites were unlike structures, 1.1 eV apart."], "meanings": "An adsorption energy is from the clean slab and the free atom, and is negative where the atom binds. A barrier for hopping is the highest saddle on the lowest route that was found from the adatom's lowest site to a copy of it, less that site's energy. A structure counts as rearranged, and not as a site, if an atom of the slab has left its place, or if the adatom lies over 2 Å below where it would touch the slab from above (by covalent radii).", "energies_eV": {"barrier for hopping, in the easiest direction": {"RPBE": 0.078, "r²SCAN+rVV10": 0.091}, "adsorption energy": {"RPBE": -3.64, "r²SCAN+rVV10": -4.354}}, "rates_per_second": {"about": "At 25, 100, 250 and 400 °C, for crossing one copy of that saddle from the site that its barrier counts from, by transition-state theory with no tunnelling or recrossing. Every method takes RPBE's prefactors, which treat the adatom alone, on a held slab, as a quantum harmonic oscillator. The prefactors haven't been checked against measurements, and an error of 0.1 eV in a barrier changes a rate 49-fold at 25 °C and 5.6-fold at 400 °C.", "hopping, in the easiest direction": {"prefactor": "1.9e12, 1.9e12, 1.9e12, 1.9e12 (from vibrations of 2.3, 2.3 and 3.7 THz at the site, and 2.8 and 3.7 THz across the saddle)", "RPBE": "9.0e10, 1.7e11, 3.3e11, 4.9e11", "r²SCAN+rVV10": "5.4e10, 1.1e11, 2.5e11, 3.9e11"}}, "routes_in_RPBE": {"barrier for hopping, in the easiest direction": "Routes of this height span the whole plane. On the corrected potential one of them has 2 moves, of 1.5 and 1.5 Å, and advances by (-2.5, 0.0) Å."}, "sites_and_saddles_in_RPBE": {"lowest site": {"place": "an hcp hollow (above an atom of the second layer)", "nearest_neighbours_A": "3 Ni at 2.32", "height_over_the_clean_slab's_outermost_atom_A": 1.76, "most_displaced_atom_of_the_slab": "Ni, by 0.10 Å", "adatom's_Bader_charge_e": 0.09, "adatom's_Hirshfeld_moment_muB_along_the_top_layer's": 2.35, "change_in_the_work_function_eV": -0.49, "atoms_around_the_adatom_A": "Re 0.00 0.00 0.00; Ni -1.33 0.77 -1.73; Ni 0.01 -1.54 -1.73; Ni 1.34 0.77 -1.73; Ni -2.50 -1.45 -1.72; Ni 0.00 2.90 -1.73; Ni 2.51 -1.45 -1.73; Ni 0.00 0.00 -3.79"}, "saddle of the hop": {"energy_over_the_lowest_site_eV": 0.078, "place": "0.3 Å from a bridge", "nearest_neighbours_A": "2 Ni at 2.29, 1 Ni at 2.45", "height_over_the_clean_slab's_outermost_atom_A": 1.76, "most_displaced_atom_of_the_slab": "Ni, by 0.16 Å", "adatom's_Bader_charge_e": 0.09, "adatom's_Hirshfeld_moment_muB_along_the_top_layer's": 2.36, "change_in_the_work_function_eV": -0.49, "adatom's_rough_share_of_the_motion_along_the_path": 0.72, "atoms_around_the_adatom_A": "Re 0.00 0.00 0.00; Ni 0.94 -1.07 -1.79; Ni -0.45 1.35 -1.79; Ni -1.61 -0.93 -1.61; Ni 2.06 1.19 -1.63; Ni -2.93 1.24 -1.74; Ni -0.39 -3.16 -1.74; Ni 0.87 0.50 -3.80; Ni 3.40 -0.96 -1.76; Ni 0.87 3.43 -1.76; Ni -0.39 -1.67 -3.79; Ni -1.64 0.50 -3.79"}, "other site 1": {"energy_over_the_lowest_site_eV": 0.05, "place": "an fcc hollow (above no atom of the second layer)", "nearest_neighbours_A": "3 Ni at 2.33", "height_over_the_clean_slab's_outermost_atom_A": 1.82, "most_displaced_atom_of_the_slab": "Ni, by 0.08 Å", "adatom's_Bader_charge_e": 0.1, "adatom's_Hirshfeld_moment_muB_along_the_top_layer's": 2.47, "change_in_the_work_function_eV": -0.52, "atoms_around_the_adatom_A": "Re 0.00 0.00 0.00; Ni -1.31 -0.76 -1.77; Ni 0.00 1.52 -1.77; Ni 1.32 -0.76 -1.77; Ni -2.51 1.45 -1.77; Ni 0.00 -2.91 -1.77; Ni 2.52 1.45 -1.77; Ni -1.25 0.72 -3.84; Ni 0.00 -1.45 -3.84; Ni 1.26 0.72 -3.84"}}, "clean_surface": {"work_function_eV": {"RPBE": 4.86, "r²SCAN+rVV10": 4.98}, "top_layer's_d_band_centre_from_the_Fermi_level_eV": {"RPBE": {"Ni": -1.41}}, "largest_Hirshfeld_moment_of_an_atom_muB": {"RPBE": 0.71, "r²SCAN+rVV10": 0.84}}, "free_atom": {"moment_muB": {"RPBE": 5.0, "r²SCAN+rVV10": 5.0}}, "run_times": ["r²SCAN+rVV10 relaxation of a bulk metal in the DFT code (1 atoms): 9 s on 8 vCPUs (AMD EPYC).", "r²SCAN+rVV10 relaxation of a clean slab (64 atoms): 390 s on 16 vCPUs (AMD EPYC).", "RPBE relaxation of a bulk metal in the DFT code (1 atoms): 8 s on 8 vCPUs (AMD EPYC).", "RPBE relaxation of a clean slab, 2 runs (64 atoms): 31 to 157 s each on 16 vCPUs (AMD EPYC).", "search for sites and paths on the learned potential PET-OMat-S v1.0.0 (65 atoms): 203 s on 8 vCPUs (Intel Xeon).", "RPBE single points that steer the search in the DFT code, 3 runs (65 atoms): 16 to 39 s each on one H100.", "search for sites and paths on the learned potential PET-OMat-S v1.0.0, corrected to the DFT points so far, 3 runs (65 atoms): 58 to 178 s each on 8 vCPUs (AMD EPYC).", "RPBE points that settle a minimum, and its search for lower states, in the DFT code, 2 runs (65 atoms): 32 to 40 s each on one H100.", "RPBE points that settle a saddle, and its search for lower states, in the DFT code (65 atoms): 36 s on one H100.", "RPBE single point of a clean slab, with the search for lower states, in the DFT code (64 atoms): 146 s on 16 vCPUs (AMD EPYC).", "RPBE states of a free atom in the DFT code (1 atoms): 10 s on 8 vCPUs (AMD EPYC).", "RPBE single points for the adatom's vibrations in the DFT code, 2 runs (65 atoms): 26 to 30 s each on one H100.", "r²SCAN+rVV10 single point of a clean slab, with the search for lower states, in the DFT code (64 atoms): 299 s on 16 vCPUs (AMD EPYC).", "r²SCAN+rVV10 states of a free atom in the DFT code (1 atoms): 32 s on 8 vCPUs (AMD EPYC).", "r²SCAN+rVV10 points that settle a minimum, and its search for lower states, in the DFT code, 2 runs (65 atoms): 39 to 51 s each on one H100.", "r²SCAN+rVV10 points that settle a saddle, and its search for lower states, in the DFT code (65 atoms): 56 s on one H100."]}